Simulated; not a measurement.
{"formula": "BaZrP", "space_group": "P4/nmm", "property": "one free layer's structure and bands, and the energy to peel it off the crystal", "method": {"name": "r²SCAN+rVV10", "program": "dft", "known_error": "Layers with moments or a Hubbard U are all but untested against measurement, and in our tests of r²SCAN+rVV10 on others its exfoliation energies lay within the wide scatter of measurements for three crystals and 35% under the one measurement for a fourth, and of gapless layers only graphene has been compared, whose work function it put 0.3 eV too low."}, "notes": ["The layer's values leave out spin–orbit coupling.", "r²SCAN can give a metal moments that the real one lacks, so the layer's may be false, and so may the bands that it has with them.", "The layer was relaxed with about 14 Å of vacuum between its images, keeping its symmetry, and wasn't tested for distortions or unstable vibrations. Its cell is converged to about 0.3% by its stress, with any steps made between relaxations in fixed cells.", "The space group and the ground state are the bulk crystal's, as are the sizes of the errors in the later notes, though their warnings about the method hold for the layer too."], "caution": "Some of these results are doubtful; see the notes after them.", "values": {"exfoliation_energy_meV_per_Å2": 35.4, "exfoliation_energy_meV_per_atom": 105, "layer_band_gap_eV": 0.0, "layer_states_at_fermi_level_per_eV_per_atom": 0.44, "layer_work_function_eV": 2.65, "layer_magnetic_order": "ferromagnetic", "layer_net_moment_μB_per_formula_unit": 0.03, "layer_thickness_between_outermost_nuclei_Å": 6.32, "layer_strain_when_freed_percent": -0.6, "layer_spacing_in_the_crystal_Å": 10.64, "shortest_contact_between_layers_Å": 5.15}, "structure": {"free_layer": {"layer_group_in_its_standard_setting": "p4/nmm", "cell": {"a": 4.189, "b": 4.189, "gamma": 90.0}, "columns": ["element", "x", "y", "height_Å"], "atoms": [["Ba", 0.5, 0.5, -3.161], ["Ba", 0.0, 0.0, 3.161], ["Zr", 0.0, 0.5, 0.0], ["Zr", 0.5, 0.0, 0.0], ["P", 0.0, 0.0, -1.784], ["P", 0.5, 0.5, 1.784]], "relaxed_in": "r²SCAN+rVV10"}, "bulk_crystal": {"origin_choice": 2, "cell": {"a": 4.213, "c": 10.645}, "sites": [["Ba", "2c", 0.25, 0.25, 0.3025], ["Zr", "2a", 0.75, 0.25, 0], ["P", "2c", 0.25, 0.25, 0.839]], "relaxed_in": "r²SCAN+rVV10", "starting_structure": "a calculated one from the Alexandria database"}}, "ground_state": {"method": "r²SCAN+rVV10", "program": "dft", "energy_above_hull_meV_per_atom": 101, "magnetic_order": "none"}, "notes_on_the_results": {"notes": ["Those differ slightly, which adds to the error of any difference between the runs, and can by itself fail a check.", "Unlike the crystal, the free layer has moments, from a start with parallel spins, which alone was tried.", "The shortest contact between the crystal's layers is Ba–Ba, which may be partly a chemical bond, unlike those in the van der Waals crystals of our tests."]}, "run_times": {"this_property": ["r²SCAN+rVV10 single point, 2 runs (6 atoms, 1,183 k-points): 7 to 14 s each on 16 vCPUs (AMD EPYC).", "r²SCAN+rVV10 single point, 4 runs (6 atoms, 169 k-points, cell with vacuum): from 12 s to 64 s (spin-polarised) on 4 vCPUs (AMD EPYC), summing to 2.5 min.", "r²SCAN+rVV10 relaxation in a fixed cell, 3 runs (6 atoms, 169 k-points, spin-polarised, cell with vacuum): from 54 s (4 steps) to 72 s (5 steps) on 16 vCPUs (AMD EPYC), summing to 3.1 min.", "r²SCAN+rVV10 single point with band energies (6 atoms, 169 k-points, bands at 77 k-points, spin-polarised, cell with vacuum): 29 s on 16 vCPUs (AMD EPYC).", "Together these used 73 vCPU-minutes."]}}